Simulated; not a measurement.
{"material": "Ta(110) on Y₂Si₂O₇(110) (thortveitite structure)", "family": "metal films on ceramics with which they would react", "design": {"metal": "Ta(110)", "substrate": "Y2Si2O7(110)"}, "interface": "Ta(110) on Y₂Si₂O₇(110) (thortveitite structure)", "metal_structure": "bcc", "model": "A clean film on a clean face, at 0 K. It is strained to a common cell with at least six of its atoms to a layer, and never to a smaller one or a multiple of that, even where the two lattices match, so it usually meets the face at many different sites. The work of adhesion is the work to part them, or twice the metal's surface energy if that is less. The contact angle follows from it by the Young–Dupré equation.", "method": "r²SCAN+rVV10 with PAW at 450 eV, in the DFT code. The learned potential PET-MAD searched for the face's reconstruction and the film's placing, and DFT relaxed the lowest that it found, with the ceramic's lower half held and the film's outer layers rigid. There is no dipole correction. Each material's crystal and surface energy, and an insulator's band edges, were calculated once beforehand, and aren't among this design's timed runs.", "check_against_measurements": {"summary": "This method failed its check. On 45 pairs that would react, changes in the work of adhesion were 1.3 J/m² from those of liquid drops, mostly read at second hand, where 0.45 was allowed and predicting none gives 0.94. Under half of the large changes had the right sign. The drops' works were divided by 0.78, for temperature. A real drop lies on the products of its reaction, while this film lies on the unreacted crystal. The angle was not scored, and the height and any barrier are unchecked.", "properties": {}}, "work_of_adhesion_J_per_m2": 1.53, "work_to_part_J_per_m2": 1.53, "work_to_part_before_sides_relax_J_per_m2": 2.56, "work_to_part_by_PET_MAD_J_per_m2": 1.31, "given_back_as_sides_relax_J_per_m2": {"film": 0.43, "ceramic": 0.6}, "contact_angle_degrees": 118, "metal_surface_energy_J_per_m2": 2.86, "ceramic_surface_energy_mean_of_both_faces_J_per_m2": 1.31, "first_layer_above_highest_ceramic_atom_angstrom": 2.24, "first_layer_to_nearest_ceramic_atom": {"Ta–O": {"least_angstrom": 2.1, "mean_angstrom": 2.76, "film_atoms": 7, "film_atoms_near_the_least": 4, "near_means_within_angstrom": 0.35}, "Ta–Y": {"least_angstrom": 3.14, "mean_angstrom": 3.34, "film_atoms": 7, "film_atoms_near_the_least": 6, "near_means_within_angstrom": 0.35}, "Ta–Si": {"least_angstrom": 3.19, "mean_angstrom": 3.78, "film_atoms": 7, "film_atoms_near_the_least": 4, "near_means_within_angstrom": 0.35}}, "in_the_top_angstrom_of_a_cell_of_the_bare_face": "2 O, 1 Y and 1 Si", "area_angstrom2": 52.9, "film_principal_strains": [0.0342, -0.0489], "angle_as_laid_between_film_shortest_in_plane_bond_and_face_shortest_repeat_degrees": 17.1, "k_mesh": [5, 3, 1], "electron_barrier_with_HSE06_edges_eV": 1.74, "ceramic_HSE06_gap_on_its_mesh_eV": 6.62, "barrier_range_over_the_middle_atoms_eV": 0.65, "barrier_definition": "The bulk's HSE06 conduction edge, lined up on the electrostatic potential at the slab's middle atoms, less the slab's r²SCAN+rVV10 Fermi level. The range is the span of those atoms' line-ups. That span is between single sites of a thin, relaxed slab, and isn't the mean's error. In 173 test designs the innermost atoms alone moved the mean by at most about 0.25 eV.", "bulk_HSE06_and_r2SCAN_edges_seconds_on_16_CPUs": 20, "crystals": ["Y₂Si₂O₇ is indexed in C2/m, with a = 6.875 Å, b = 8.963 Å, c = 4.717 Å, β = 101.7°, as DFT relaxed it. It started from the Crystallography Open Database's entry 2013549, which PET-MAD relaxed first."], "structure_relaxed_by_PET_MAD": {"cell_angstrom": [[-0.699, 5.605, 0.0], [-9.434, 0.0, 0.0], [0.0, 0.0, 29.968]], "elements": ["O", "O", "O", "O", "Y", "Y", "Si", "Si", "O", "O", "O", "O", "O", "O", "Si", "Si", "Y", "Y", "O", "O", "O", "O", "O", "O", "O", "O", "Y", "Y", "Si", "Si", "O", "O", "O", "O", "O", "O", "Si", "Si", "Y", "Y", "O", "O", "O", "O", "Ta", "Ta", "Ta", "Ta", "Ta", "Ta", "Ta", "Ta", "Ta", "Ta", "Ta", "Ta", "Ta", "Ta", "Ta", "Ta", "Ta", "Ta", "Ta", "Ta", "Ta", "Ta", "Ta", "Ta", "Ta", "Ta", "Ta", "Ta"], "positions_angstrom": [[-2.923, 3.027, 5.726], [-7.64, 3.027, 5.726], [-9.166, 0.73, 5.5], [-4.449, 0.73, 5.5], [-1.95, 4.925, 6.073], [-6.667, 4.925, 6.073], [-3.6, 1.747, 6.428], [-8.317, 1.747, 6.428], [-2.479, 0.748, 7.148], [-7.196, 0.748, 7.148], [-4.519, 2.3, 7.691], [-9.236, 2.3, 7.691], [-1.296, 4.511, 8.093], [-6.013, 4.511, 8.093], [-0.427, 3.315, 8.805], [-5.144, 3.315, 8.805], [-2.085, 0.303, 9.303], [-6.802, 0.303, 9.303], [-3.972, 4.018, 9.692], [-8.688, 4.018, 9.692], [-1.376, 2.366, 9.723], [-6.093, 2.366, 9.723], [-3.57, 1.07, 11.135], [-8.24, 1.036, 10.778], [-1.685, 5.108, 11.128], [-6.32, 4.953, 11.016], [-2.777, 3.127, 11.42], [-7.561, 3.093, 11.324], [-4.467, -0.017, 11.959], [-9.116, 0.161, 11.823], [-4.185, 4.487, 12.681], [-8.944, 4.6, 12.541], [-0.048, 1.37, 12.889], [-5.372, 0.66, 13.197], [-2.156, 2.689, 13.627], [-6.691, 3.006, 13.403], [-0.875, 1.855, 14.226], [-5.97, 1.804, 14.208], [-3.366, 4.167, 14.782], [-7.945, 4.505, 14.507], [-4.759, 2.35, 15.121], [0.044, 2.908, 15.08], [-1.233, 0.469, 15.037], [-7.104, 1.027, 15.087], [-8.23, 6.613, 17.201], [-6.725, 4.256, 17.57], [-5.62, 7.684, 17.194], [-11.013, 5.865, 17.139], [-9.29, 3.429, 17.178], [-13.584, 5.201, 17.695], [-12.559, 8.414, 17.693], [-7.875, 8.29, 19.718], [-6.222, 5.95, 19.738], [-4.568, 3.515, 19.8], [-10.43, 7.498, 19.675], [-8.774, 5.098, 19.692], [-13.031, 6.748, 19.828], [-11.367, 4.365, 19.79], [-8.321, 6.724, 22.138], [-6.673, 4.322, 22.138], [-5.725, 7.524, 22.138], [-10.916, 5.923, 22.138], [-9.269, 3.521, 22.138], [-13.512, 5.122, 22.138], [-12.564, 8.325, 22.138], [-7.847, 8.325, 24.468], [-6.199, 5.923, 24.468], [-4.552, 3.521, 24.468], [-10.442, 7.524, 24.468], [-8.795, 5.122, 24.468], [-13.038, 6.724, 24.468], [-11.39, 4.322, 24.468]]}, "structure_relaxed_by_DFT": {"cell_angstrom": [[-0.699, 5.605, 0.0], [-9.434, 0.0, 0.0], [0.0, 0.0, 29.968]], "elements": ["O", "O", "O", "O", "Y", "Y", "Si", "Si", "O", "O", "O", "O", "O", "O", "Si", "Si", "Y", "Y", "O", "O", "O", "O", "O", "O", "O", "O", "Y", "Y", "Si", "Si", "O", "O", "O", "O", "O", "O", "Si", "Si", "Y", "Y", "O", "O", "O", "O", "Ta", "Ta", "Ta", "Ta", "Ta", "Ta", "Ta", "Ta", "Ta", "Ta", "Ta", "Ta", "Ta", "Ta", "Ta", "Ta", "Ta", "Ta", "Ta", "Ta", "Ta", "Ta", "Ta", "Ta", "Ta", "Ta", "Ta", "Ta"], "positions_angstrom": [[-2.923, 3.027, 5.726], [-7.64, 3.027, 5.726], [-9.166, 0.73, 5.5], [-4.449, 0.73, 5.5], [-1.95, 4.925, 6.073], [-6.667, 4.925, 6.073], [-3.6, 1.747, 6.428], [-8.317, 1.747, 6.428], [-2.479, 0.748, 7.148], [-7.196, 0.748, 7.148], [-4.519, 2.3, 7.691], [-9.236, 2.3, 7.691], [-1.296, 4.511, 8.093], [-6.013, 4.511, 8.093], [-0.427, 3.315, 8.805], [-5.144, 3.315, 8.805], [-2.085, 0.303, 9.303], [-6.802, 0.303, 9.303], [-3.972, 4.018, 9.692], [-8.688, 4.018, 9.692], [-1.376, 2.366, 9.723], [-6.093, 2.366, 9.723], [-3.581, 1.064, 11.086], [-8.253, 1.035, 10.736], [-1.684, 5.106, 11.111], [-6.331, 4.948, 10.986], [-2.77, 3.117, 11.424], [-7.583, 3.085, 11.33], [-4.474, -0.02, 11.922], [-9.119, 0.173, 11.804], [-4.18, 4.492, 12.627], [-8.94, 4.626, 12.531], [-0.056, 1.423, 12.826], [-5.364, 0.646, 13.171], [-2.177, 2.694, 13.614], [-6.654, 3.015, 13.347], [-0.872, 1.877, 14.186], [-5.967, 1.804, 14.167], [-3.407, 4.197, 14.744], [-7.897, 4.521, 14.491], [-4.772, 2.364, 15.094], [0.045, 2.942, 15.021], [-1.205, 0.484, 14.992], [-7.139, 1.055, 15.017], [-8.27, 6.632, 17.146], [-6.734, 4.29, 17.533], [-5.626, 7.674, 17.171], [-10.95, 5.855, 17.102], [-9.279, 3.427, 17.126], [-13.559, 5.18, 17.638], [-12.536, 8.404, 17.639], [-7.889, 8.286, 19.694], [-6.235, 5.961, 19.708], [-4.579, 3.516, 19.756], [-10.418, 7.485, 19.641], [-8.794, 5.12, 19.635], [-13.027, 6.742, 19.785], [-11.361, 4.348, 19.75], [-8.324, 6.726, 22.057], [-6.676, 4.324, 22.057], [-5.728, 7.527, 22.057], [-10.919, 5.926, 22.057], [-9.272, 3.524, 22.057], [-13.515, 5.125, 22.057], [-12.567, 8.328, 22.057], [-7.85, 8.328, 24.388], [-6.202, 5.926, 24.388], [-4.555, 3.524, 24.388], [-10.445, 7.527, 24.388], [-8.798, 5.125, 24.388], [-13.041, 6.726, 24.388], [-11.393, 4.324, 24.388]]}, "notes_on_the_results": {"warnings": ["By PET-MAD's energies of known phases, these two would react, by 0.20 eV an atom. This is their contact before any new phase has grown."]}, "run_times": ["search of a film's placings with PET-MAD (72 atoms): 50 s on 16 vCPUs (Intel Xeon).", "r²SCAN+rVV10 relaxation of a slab, 5 runs (28 to 72 atoms): 31 to 440 s each on 16 vCPUs (Intel Xeon).", "r²SCAN+rVV10 levels of a slab (72 atoms): 68 s on 16 vCPUs (Intel Xeon)."]}